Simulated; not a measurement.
{"formula": "Al2CrO5", "space_group": "C2/c", "property": "magnetocrystalline anisotropy and orbital moments", "method": {"name": "r²SCAN with spin–orbit coupling, in the projected form, by second variation, without the spins' canting", "program": "dft", "known_error": "Our tests hardly cover such a crystal, and so don't give its error. r²SCAN has no unique form for spins that can tilt. On 60 random magnets with small cells, in the DFT code but with older PAW data and coarser k-meshes, the spin–orbit part in its multicollinear form, which we trust less, differed from the projected form's by a median of 21%, and had the other sign for 6."}, "notes": ["These values belong to the calculated collinear order, which may well not be the real one, and another order would have others.", "The anisotropy field is 2K/M, the magnetic hardness is √(K/μ₀M²), and the bound on the energy product is for a coercivity as large as that field.", "The anisotropy is for 0 K, and includes the dipolar energy. We haven't tested the orbital moments against measurements.", "An element's sites are numbered as they come in the structure.", "The remaining notes are on the crystal's structure and ground state.", "r²SCAN+U can choose the wrong magnetic order, or give one to a crystal that really has none."], "caution": "Some of these results are doubtful; see the notes after them.", "values": {"anisotropy_constant_MJ_per_m3": 0.27, "anisotropy_energy_meV_per_magnetic_atom": 0.12, "easy_axis": "[0.63 0 1]", "hard_axis": "b", "direction_is_clear_of_the_known_error": null, "anisotropy_field_T": 2.1, "magnetic_hardness_parameter": 1.8, "bound_on_the_energy_product_kJ_per_m3": 21, "spin_magnetisation_T": 0.32, "orbital_moments_μB": {"spins along [0.63 0 1]": {"Cr": -0.033}, "spins along [−0.93 0 1]": {"Cr": -0.021}}}, "structure": {"cell": {"a": 9.45, "b": 4.896, "c": 6.751, "beta": 111.66}, "sites": [["Al", "8f", 0.1286, 0.4882, 0.2156], ["Cr", "4a", 0, 0, 0], ["O", "4e", 0, 0.8012, 0.25], ["O", "8f", 0.0843, 0.3472, 0.4467], ["O", "8f", 0.1882, 0.1505, 0.1543]], "relaxed_in": "r²SCAN+U (U = 1 eV on Cr)", "starting_structure": "a calculated one from the Alexandria database"}, "ground_state": {"method": "r²SCAN+U", "program": "dft", "energy_above_hull_meV_per_atom": 50, "magnetic_order": "ferromagnetic", "kind_of_order_is_decided_in_this_method": false}, "notes_on_the_results": {"notes": ["These values may be far off, even in sign, since it is an insulator whose Cr has 2 of one spin's d orbitals, and none of the other's, over 80% full.", "Spin–orbit coupling is added to the collinear state by second variation. In r²SCAN the spin moments within atomic spheres are Cr 1.71, O3 −0.06 μB. This calculation leaves out the U, so its moments and gap differ from the ground state's. Without spin–orbit coupling, and on a rough k-mesh, the gap is about 0.5 eV.", "The easiest direction comes out as [0.63 0 1]. Spins along [−0.93 0 1] cost 0.121 meV per magnetic atom more, and along b, the hardest, 0.141. The barrier between the first two is K = 0.266 MJ/m³. In our tests on insulators semilocal functionals have missed by as much as this K, so which direction is easiest is in some doubt.", "In meV per magnetic atom, the energy along [−0.93 0 1] less that along [0.63 0 1] is made of +0.124 from spin–orbit coupling in second variation and −0.003 from the dipolar fields between the atoms (without a sample's shape). Half the change in each element's spin–orbit energy is Al +0.000, Cr +0.114, O +0.009. That splits what two elements cause together equally between them, and would add up to the first part if second order were exact.", "Orbital moments are means over a site's atoms, projected on orthogonalised (Löwdin) atomic orbitals, in second variation, and positive where parallel to the atom's spin.", "The dipolar part is summed over the spin density of the run without spin–orbit coupling. It leaves out each atom's field on itself, taking an atom to be all the points that lie nearest to it. With touching spheres as the atoms, it would be −0.006 meV per magnetic atom, in place of −0.003.", "In its projected form, r²SCAN sees the spin density only along the direction that is being tested, so a tilt of the spins away from that direction has no exchange field. Symmetry lets the spins cant when they lie along some of these directions. The projected form leaves out the energy of that canting, which can exceed the whole anisotropy, and reverse its sign. Second variation in the multicollinear form, which includes canting but can also give an ion a false anisotropy, above all one of spin ½, would make the whole energy along [−0.93 0 1] less that along [0.63 0 1] +0.053 meV per magnetic atom, in place of +0.121.", "The finest k-mesh has 864 points, with a smearing of 0.05 eV. The directions are compared by their free energies at that smearing. The PAW data and the cutoff, of 594 eV, are the defaults of the DFT code.", "The remaining notes are on the crystal's structure and ground state.", "The magnetic order is undecided, since the lowest states are too close to rank with confidence.", "The gap depends on the order: in r²SCAN+U and on the same k-points, another state, with opposed spins and no net moment, has a gap that is 0.25 eV wider.", "In our tests on oxides of tetravalent or pentavalent Cr, so narrow a gap in r²SCAN with a U was typically a quarter of HSE06's. So it may be several times too narrow, though the only one that we could set against measurement was too wide."]}, "run_times": {"this_property": ["r²SCAN single point (16 atoms, 108 k-points, spin-polarised): 45 s on 4 vCPUs (Intel Xeon).", "NumPy and SciPy, dipolar sum over the spin density: 19 s on 4 vCPUs (Intel Xeon).", "r²SCAN single point with force-theorem magnetic anisotropy, continued from the converged state, 2 runs (16 atoms, 108 k-points, 864-point k-mesh for the non-self-consistent bands, spin-polarised): 4.2 to 5.7 min each on 4 vCPUs (Intel Xeon).", "Together these used 44 vCPU-minutes."]}}